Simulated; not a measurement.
{"material": "GaN with Li on 8.33% of the cation sites and Ti on 16.7% of the cation sites, stress-free", "wanted": "its permittivity, stiffness and piezoelectric constants", "series": ["GaN with n Li on cation sites and 2n Ti on cation sites, in a cell of 48 formula units, stress-free: the number n changes", "GaN with 4 Li on cation sites and 8 X on cation sites, in a cell of 48 formula units, stress-free: the element X changes"], "method": "Plane-wave PAW DFT in our DFT code, at 0 K, in a neutral periodic cell of 48 formula units, Ga36Ti8Li4N48, with a smooth cutoff centred at 570 eV (510 in HSE06). Structures were searched with the learned potential PET-MAD, and relaxed on the forces of r²SCAN+rVV10. The cations are in one fixed quasi-random arrangement. The cell's a and c are relaxed, and it keeps its hexagonal shape. Values in r²SCAN, PBEsol, LDA and HSE06 are each relaxed again in that functional, on its own lattice. Gaps are between the last filled and the first empty level on four k-points that include Γ, after a search for lower electronic states. Optical permittivities and Born charges are by perturbation theory, on k-points that our DFT code refines. The ions' harmonic response, the stiffness and the Berry phases are by finite differences on a shifted 2×2×2 k-mesh, and in HSE06 on those four points.", "definitions": "Permittivities are relative and at fixed strain, stiffnesses are at fixed field, and piezoelectric constants are the proper ones. All are those of one domain, with no part from moving walls, hopping defects or a change of phase. Axis 3 is c, from a cation to the anion that it bonds along c, and the tensors are averaged about it. d33f = e33/C33 and e31f = e31 − e33·C13/C33 are a clamped film's, kt² = e33²/(e33² + ε₀·ε33·C33), and the sound speed is the longitudinal one at open circuit. The effective polar frequency is that at which one vibration with all the Born charges' strength would give the ions' part of the permittivity. The shifts are means along axis 3, for a field or a strain along it, and linearity is tested only there. Coordinations are Hoppe's effective ones.", "known_errors": ["Mean errors of r²SCAN+rVV10 against measurements at room temperature, with marks that were set beforehand: undoped wurtzites' stiffness, 5% on 15 values (mark 10%); undoped wurtzites' piezoelectric constants, 17% on 6 values (mark 20%); undoped wurtzites' static permittivity, 8% on 5 values (mark 15%); d33 in wurtzite alloys other than AlScN, 57% on 4 values (mark 30%), which misses; their gain in d33, 37% on 6 changes with doping (mark 50%); wurtzites' optical permittivity, 12% on 11 values (mark 10%) and 37% on 5 changes with doping (mark 50%), which misses.", "For GaN alone, the sizes were off by these amounts: static permittivity +0 to +1% (2 values); stiffness −2 to +5% (5 values); optical permittivity +1% (1 value).", "Most alloys' measured values are films' or resonators', and laboratories differ by up to about half, so that error may not all be the method's. Strained films, GaN's piezoelectric constants and hosts other than AlN, GaN and ZnO weren't checked against measurements.", "Against denser k-meshes, in three alloys, the semilocal permittivities, stiffnesses and e33 moved by 0.2% at most, and the shears' e by under 2%.", "In 8 polar cells VASP, along our DFT code's patterns of shifts, differed on average by 12.6% in the ions' part of ε33, 1.2% in e33 and 0.3% in C33.", "In 12 nitride alloys, the standard deviation between two or three quasi-random arrangements was 0 to 8% in e33, 1 to 12% in d33f and 0 to 5% in ε33."], "phases": {"wurtzite": {"static_permittivity_33": {"r²SCAN+rVV10": 12.47, "r²SCAN": 12.56, "PBEsol": 13.36, "LDA": 12.95, "HSE06": 12.18}, "static_permittivity_11": {"r²SCAN+rVV10": 11.03, "r²SCAN": 11.11, "PBEsol": 11.75, "LDA": 11.4, "HSE06": 10.75}, "optical_permittivity_33": {"r²SCAN+rVV10": 6.09, "r²SCAN": 6.07, "PBEsol": 6.67, "LDA": 6.56, "HSE06": 5.63}, "optical_permittivity_11": {"r²SCAN+rVV10": 5.9, "r²SCAN": 5.88, "PBEsol": 6.43, "LDA": 6.33, "HSE06": 5.47}, "e33_C_per_m2": {"r²SCAN+rVV10": 1.07, "r²SCAN": 0.98, "PBEsol": 1.06, "LDA": 1.15, "HSE06": 0.98}, "e31_C_per_m2": {"r²SCAN+rVV10": -0.34, "r²SCAN": -0.31, "PBEsol": -0.34, "LDA": -0.38, "HSE06": -0.3}, "e15_C_per_m2": {"r²SCAN+rVV10": -0.21, "r²SCAN": -0.18, "PBEsol": -0.2, "LDA": -0.23, "HSE06": -0.18}, "d33_pm_per_V": {"r²SCAN+rVV10": 4.9, "r²SCAN": 4.5, "PBEsol": 5.2, "LDA": 5.5, "HSE06": 4.4}, "d31_pm_per_V": {"r²SCAN+rVV10": -2.0, "r²SCAN": -1.8, "PBEsol": -2.1, "LDA": -2.3, "HSE06": -1.7}, "d15_pm_per_V": {"r²SCAN+rVV10": -2.6, "r²SCAN": -2.2, "PBEsol": -2.7, "LDA": -2.9, "HSE06": -2.1}, "d33f_pm_per_V": {"r²SCAN+rVV10": 3.55, "r²SCAN": 3.28, "PBEsol": 3.74, "LDA": 3.85, "HSE06": 3.23}, "e31f_C_per_m2": {"r²SCAN+rVV10": -0.71, "r²SCAN": -0.64, "PBEsol": -0.71, "LDA": -0.8, "HSE06": -0.63}, "thickness_coupling_kt2_percent": {"r²SCAN+rVV10": 3.3, "r²SCAN": 2.8, "PBEsol": 3.2, "LDA": 3.7, "HSE06": 2.8}, "C33_GPa": {"r²SCAN+rVV10": 300, "r²SCAN": 299, "PBEsol": 282, "LDA": 298, "HSE06": 302}, "C11_GPa": {"r²SCAN+rVV10": 301, "r²SCAN": 299, "PBEsol": 283, "LDA": 300, "HSE06": 304}, "C12_GPa": {"r²SCAN+rVV10": 128, "r²SCAN": 124, "PBEsol": 121, "LDA": 131, "HSE06": 124}, "C13_GPa": {"r²SCAN+rVV10": 104, "r²SCAN": 100, "PBEsol": 99, "LDA": 107, "HSE06": 101}, "C44_GPa": {"r²SCAN+rVV10": 80, "r²SCAN": 81, "PBEsol": 74, "LDA": 78, "HSE06": 84}, "sound_speed_along_c_km_per_s": {"r²SCAN+rVV10": 7.57, "r²SCAN": 7.55, "PBEsol": 7.34, "LDA": 7.47, "HSE06": 7.58}, "gap_eV": {"r²SCAN+rVV10": 1.32, "r²SCAN": 1.33, "PBEsol": 1.07, "LDA": 1.03, "HSE06": 2.26}, "lattice_constants_A": {"r²SCAN+rVV10": [3.206, 5.149], "r²SCAN": [3.213, 5.162], "PBEsol": [3.209, 5.156], "LDA": [3.179, 5.109], "HSE06": [3.212, 5.155]}, "what_explains_them_in_r²SCAN+rVV10": {"c_over_a": 1.606, "mean_u": 0.3795, "least_and_most_buckling_of_a_column_A": [0.49, 0.7], "volume_per_cation_site_A3": 22.91, "density_g_per_cm3": 5.425, "by_element": {"Ga": {"coordination": 3.9, "bond_A": 1.943, "bader_charge_e": 1.66, "born_charge_11_33_e": [2.73, 2.86], "shift_against_N_pm_per_MV_per_cm": 0.28, "shift_against_N_pm_per_percent_of_strain": 0.85}, "Ti": {"coordination": 3.9, "bond_A": 1.922, "bader_charge_e": 2.04, "born_charge_11_33_e": [3.56, 3.83], "shift_against_N_pm_per_MV_per_cm": 0.27, "shift_against_N_pm_per_percent_of_strain": 1.56}, "Li": {"coordination": 3.9, "bond_A": 2.033, "bader_charge_e": 0.88, "born_charge_11_33_e": [0.94, 1.07], "shift_against_N_pm_per_MV_per_cm": 0.32, "shift_against_N_pm_per_percent_of_strain": 0.9}, "N": {"coordination": 3.9, "bond_A": 1.946, "bader_charge_e": -1.66, "born_charge_11_33_e": [-2.72, -2.87]}}, "effective_polar_frequency_11_33_per_cm": [539, 508], "ions'_part_of_the_permittivity_33": {"linear": 6.38, "between fields of ±1 MV/cm": 6.38}, "with_the_ions_clamped": {"e33_C_per_m2": -0.95, "C33_GPa": 417}, "ions'_part_of_e33_C_per_m2": {"linear": 2.02, "between strains of ±0.5%": 2.02}}}}, "changes": {"from": "GaN, stress-free", "the wurtzite phase's static permittivity along c": {"r²SCAN+rVV10": 1.93, "r²SCAN": 1.93, "PBEsol": 2.17, "LDA": 2.25, "HSE06": 1.9, "methods_agree_on_the_sign": "yes"}, "the wurtzite phase's e33, in C/m²": {"r²SCAN+rVV10": 0.28, "r²SCAN": 0.25, "PBEsol": 0.31, "LDA": 0.34, "HSE06": 0.21, "methods_agree_on_the_sign": "yes"}, "the wurtzite phase's d33 with its plane clamped, in pm/V": {"r²SCAN+rVV10": 1.59, "r²SCAN": 1.46, "PBEsol": 1.78, "LDA": 1.87, "HSE06": 1.31, "methods_agree_on_the_sign": "yes"}, "the wurtzite phase's thickness coupling kt², in %": {"r²SCAN+rVV10": 1.7, "r²SCAN": 1.4, "PBEsol": 1.7, "LDA": 2.0, "HSE06": 1.2, "methods_agree_on_the_sign": "yes"}, "the wurtzite phase's C33, in GPa": {"r²SCAN+rVV10": -104, "r²SCAN": -100, "PBEsol": -100, "LDA": -111, "HSE06": -99, "methods_agree_on_the_sign": "yes"}}, "r²SCAN+rVV10_structure_of_the_wurtzite_phase": {"cell_A": [[9.617, 0.0, 0.0], [0.0, 11.104, 0.0], [0.0, 0.0, 10.299]], "fractional_positions": {"Ga": "0.9989 0.0020 0.0036; 0.1635 0.2529 0.0009; 0.0018 0.1647 0.2532; 0.1686 0.4170 0.2494; 0.9980 0.9995 0.5011; 0.1640 0.2509 0.5075; 0.0030 0.1681 0.7493; 0.1644 0.4140 0.7479; 0.0008 0.5000 0.9980; 0.9995 0.6713 0.2491; 0.1655 0.9122 0.2470; 0.9994 0.5036 0.5010; 0.1669 0.7472 0.5073; 0.0001 0.6692 0.7485; 0.1657 0.9153 0.7435; 0.3308 0.1692 0.2495; 0.4989 0.4208 0.2491; 0.5010 0.2504 0.5038; 0.3286 0.5032 0.0065; 0.4984 0.7411 0.0128; 0.5011 0.9065 0.2487; 0.5030 0.7451 0.5032; 0.4994 0.9123 0.7436; 0.8384 0.2526 0.0015; 0.6676 0.1663 0.2517; 0.6683 0.9993 0.5015; 0.8342 0.2489 0.5023; 0.6692 0.1677 0.7465; 0.8351 0.4172 0.7489; 0.6696 0.5030 0.0008; 0.8308 0.7460 0.0080; 0.8351 0.9104 0.2507; 0.6677 0.5060 0.4987; 0.8301 0.7476 0.4993; 0.6642 0.6713 0.7491; 0.8348 0.9150 0.7472", "Ti": "0.1692 0.7480 0.9962; 0.3340 0.0021 0.9988; 0.4992 0.2511 0.9975; 0.3335 0.9992 0.4997; 0.4980 0.4177 0.7447; 0.3323 0.5025 0.4938; 0.6685 0.9981 0.9989; 0.8328 0.4188 0.2495", "Li": "0.3311 0.1683 0.7446; 0.3374 0.6666 0.2475; 0.3332 0.6700 0.7456; 0.6646 0.6701 0.2524", "N": "0.9999 0.0014 0.1911; 0.1637 0.2494 0.1906; 0.9997 0.1661 0.4407; 0.1631 0.4167 0.4393; 0.9984 0.0022 0.6904; 0.1597 0.2524 0.6902; 0.9996 0.1667 0.9407; 0.1660 0.4168 0.9383; 0.9996 0.4998 0.1887; 0.1592 0.7537 0.1774; 0.0006 0.6676 0.4385; 0.1668 0.9169 0.4378; 0.9985 0.5020 0.6893; 0.1577 0.7539 0.6917; 0.9984 0.6653 0.9400; 0.1676 0.9219 0.9388; 0.3325 0.0026 0.1866; 0.5012 0.2473 0.1857; 0.3333 0.1690 0.4402; 0.5027 0.4159 0.4397; 0.3336 0.9932 0.6801; 0.5102 0.2563 0.6917; 0.3352 0.1677 0.9535; 0.4992 0.4161 0.9377; 0.3331 0.4893 0.1900; 0.5013 0.7536 0.1897; 0.3321 0.6643 0.4520; 0.5000 0.9194 0.4395; 0.3335 0.4873 0.6790; 0.5067 0.7533 0.6894; 0.3308 0.6654 0.9467; 0.5007 0.9211 0.9396; 0.6692 0.0024 0.1846; 0.8349 0.2498 0.1914; 0.6668 0.1666 0.4399; 0.8329 0.4160 0.4385; 0.6679 0.0022 0.6920; 0.8341 0.2506 0.6909; 0.6688 0.1668 0.9429; 0.8341 0.4161 0.9390; 0.6705 0.4846 0.1859; 0.8388 0.7518 0.1895; 0.6677 0.6664 0.4460; 0.8329 0.9171 0.4400; 0.6672 0.4995 0.6916; 0.8336 0.7506 0.6911; 0.6667 0.6659 0.9391; 0.8331 0.9170 0.9401"}}, "run_times": ["one phase's search with PET-MAD, and its r²SCAN+rVV10 relaxations in our DFT code, 2 runs (96 atoms): 150 to 199 s each on 8 vCPUs (Intel Xeon).", "r²SCAN+rVV10 relaxations and responses to fields and strains, for 1 phase, in our DFT code (96 atoms): 6,764 s on 16 vCPUs (Intel Xeon).", "the phases relaxed again in r²SCAN, in our DFT code, with steps from PET-MAD (96 atoms): 94 s on 8 vCPUs (Intel Xeon).", "r²SCAN relaxations and responses to fields and strains, for 1 phase, in our DFT code (96 atoms): 1,391 s on 16 vCPUs (AMD EPYC).", "the phases relaxed again in PBEsol, in our DFT code, with steps from PET-MAD (96 atoms): 35 s on 8 vCPUs (Intel Xeon).", "PBEsol relaxations and responses to fields and strains, for 1 phase, in our DFT code (96 atoms): 1,576 s on 16 vCPUs (AMD EPYC).", "the phases relaxed again in LDA, in our DFT code, with steps from PET-MAD (96 atoms): 88 s on 8 vCPUs (Intel Xeon).", "LDA relaxations and responses to fields and strains, for 1 phase, in our DFT code (96 atoms): 2,117 s on 16 vCPUs (AMD EPYC).", "HSE06 relaxations and responses to fields and strains, for 1 phase, in our DFT code (96 atoms): 207 s on one H100."]}